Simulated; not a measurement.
{"formula": "AgIrF6", "space_group": "R-3", "property": "band gap and magnetic moments under pressure", "method": {"name": "r²SCAN, from cells of slightly less and more volume with the shape and atoms relaxed, at 0 K", "program": "dft", "known_error": "In our tests of r²SCAN on nine mostly stiff crystals without moments, the gap's dE/d ln V was on average 1.0 eV from the measured one and its dE/dP 7 meV per GPa, though a soft crystal's error per GPa can be many times that, and those tests say nothing of a magnet's slopes."}, "notes": ["The remaining notes are on the crystal's structure and ground state.", "The ground state's two gaps alone don't show whether spin–orbit coupling has inverted the bands.", "The magnetic orders were compared without spin–orbit coupling, which is strong on Ir, and can change which is lowest.", "r²SCAN can choose the wrong magnetic order, or give one to a crystal that really has none."], "caution": "Some of these results are doubtful; see the notes after them.", "values": {"gap_slope_with_pressure_meV_per_GPa": -27.5, "gap_slope_with_log_volume_eV": 0.54, "least_direct_gap_slope_with_log_volume_eV": 0.39, "log_moment_slope_with_log_volume": 0.38, "hydrostatic_bulk_modulus_GPa": 19.5}, "structure": {"cell": {"a": 5.176, "c": 15.009}, "sites": [["Ag", "3a", 0, 0, 0], ["Ir", "3b", 0, 0, 0.5], ["F", "18f", 0.0232, 0.3099, 0.4263]], "relaxed_in": "r²SCAN", "starting_structure": "a calculated one, made by putting other elements into a structure from the Materials Project or the Crystallography Open Database and relaxing it with the learned potential PET-OMat"}, "ground_state": {"method": "r²SCAN", "program": "dft", "energy_above_hull_meV_per_atom": 0, "band_gap_eV": 0.25, "band_gap_with_spin_orbit_eV": 0.16, "magnetic_order": "antiferromagnetic"}, "notes_on_the_results": {"notes": ["With 1% less and more volume (steps of 0.01 in ln V), and the shape and atoms relaxed, in the same magnetic order, the pressure changes by +0.21 and −0.18 GPa, which is a bulk modulus of 19.5 GPa. Each 1% of volume changes a by 0.39% and c by 0.23%.", "The r²SCAN gap changes by −5 meV when squeezed and by +5 meV when stretched, so dE/d ln V is 0.54 eV and dE/dP is −27.5 meV per GPa.", "The least direct gap changes by −5 meV when squeezed and by +3 meV when stretched, so its dE/d ln V is 0.39 eV and its dE/dP is −20.1 meV per GPa.", "The integral of the spin density's size, which is 0.24 μB per atom, changes by −0.39% when squeezed and by +0.38% when stretched, so d ln m/d ln V is 0.38.", "A slope of under 1 eV in the volume is within the method's error, so even its sign is unsure.", "Spin–orbit coupling may invert the bands, and these values, which leave it out, could then be far off.", "The remaining notes are on the crystal's structure and ground state.", "In its magnetic order, a distortion strains the crystal by up to 1.6% and shifts atoms by up to 0.04 Å, which is averaged out in the structure that is given.", "Without a U, the gap in r²SCAN of a compound with moments on an open d shell can be several times too narrow."]}, "run_times": {"this_property": ["r²SCAN relaxation in a fixed cell, 11 runs (16 atoms, 168 k-points, spin-polarised): from 43 s (1 step) to 2.8 min (6 steps) on 16 vCPUs (Intel Xeon), summing to 19 min.", "r²SCAN single point with band energies, 3 runs (16 atoms, 168 k-points, bands at 294 k-points, spin-polarised): 42 to 80 s each on 16 vCPUs (Intel Xeon), summing to 3.2 min.", "Together these used 5.8 vCPU-hours."]}}